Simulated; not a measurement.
{"material": "amorphous SiO₂/largely crystalline HfO₂ with an oxide layer of 75% Rb and 25% Ga", "family": "dipole layers between amorphous silica and largely crystalline hafnia", "design": {"dopant": "Ga", "codopant": "Rb", "share": 75}, "added_cations_1e14_per_cm2": {"Ga": 1.81, "Rb": 5.44}, "method": "Learned potentials made this structure. NEP89 quenched the two films, and PET-MAD relaxed them, and then, with every mass set to 25 u, melted the middle of the stack at 5000 K, held it at 3200 K for 4.5 ps, cooled it to 1400 K in 9 ps and then to 100 K, and relaxed it. r²SCAN at 500 eV (PAW, Γ point, dipole correction) then relaxed it for up to 12 steps, towards 0.12 eV/Å. Atoms tagged 0 stayed where the potentials put them, and those tagged 2 moved as one body. The undoped stacks' and crystalline oxides' values were calculated beforehand in the DFT code, with the same PAW files. A threshold shift is the vacuum step of a blank, which is the same stack with a layer of HfO₂, less this stack's.", "check_against_measurements": "This method missed its check: for six elements, differences between mean shifts were 0.32 V off, where 0.25 was allowed and predicting no change gives 0.44. That supports a large change's direction, and not its size. The other quantities are unchecked. No measured shift was compared for Ga. No measured shift was compared for Rb.", "limits": "There is no silicon channel, gate metal or fixed charge, and the layer was put at the interface by hand. The potentials have no explicit long-range electrostatics. PET-MAD's energies favour large dipoles more than r²SCAN's do, so it probably exaggerates differences between layers. The slab's free faces can set its gap. The melt's height is fixed by an assumed volume for each oxide, which the added thickness mostly repeats.", "note": "This is one small glass. Its step scatters from glass to glass by 0.6 to 1.2 V, depending on the layer, so only the mean of many is a prediction. A state's shares are as the DFT code divides it among the atoms, and another division would give other shares.", "zero_of_the_shifts": "The blank only adds HfO₂ to HfO₂, which should shift nothing, yet its vacuum step lies 0.26 ± 0.05 V from that of the stack with no layer, for an unknown cause. So the zero of these shifts is unsure by about that much, and those from the blank were mostly more negative than the measured ones.", "threshold_shift_of_all_cells_V": {"mean": -1.394, "standard_error": 0.114, "cells": 125, "mean_from_the_stack_with_no_layer": -1.127}, "r2SCAN": {"vacuum_step_hafnia_less_silica_eV": -0.639, "slab_gap_eV": 4.271, "highest_filled_state_shares": {"O": 0.92, "Si": 0.0, "Hf": 0.05, "Rb": 0.02, "Ga": 0.0}, "lowest_empty_state_shares": {"O": 0.59, "Si": 0.08, "Hf": 0.22, "Rb": 0.07, "Ga": 0.04}, "threshold_shift_V": -0.637, "largest_force_left_eV_per_angstrom": 0.105, "dopants": {"Ga": {"effective_coordination_number": 3.92, "oxygen_bond_angstrom": 1.855, "share_of_its_oxygens_on_Si": 0.5, "share_of_its_oxygens_on_Hf": 0.62}, "Rb": {"effective_coordination_number": 6.33, "oxygen_bond_angstrom": 2.923, "share_of_its_oxygens_on_Si": 0.64, "share_of_its_oxygens_on_Hf": 0.44}}, "Si_O_Si_bridges": 46, "oxygens_on_one_Si": 6, "O_O_bonds": 0}, "structure_from_the_learned_potentials": {"cell_angstrom": [10.5, 10.5, 29.0], "elements": "O O O O O O Si O Si Si Si O O O O O Si Si Si O O O O O O Si Si Si O O O Si O O O O Si O O O O Si O O O O Si Si O O Si Si O O Si O O O O O Si Si Si Si O O O Si O O O Si O O Hf O O Hf Hf Hf O O O Hf O O O O Hf O O O Hf O O Hf O O O O Hf O Hf O O Hf O O O O O O Hf Hf Hf O Hf Hf O O O Hf Hf O Hf O O O Hf O Hf O O O O O O O O Hf Hf O O Hf Rb Rb O Ga O Rb Ga Rb O O O Rb Rb O", "tags": "01000110010010111010110110011101111010000110111101110000110000011010101022221112112112212212212122211122122221112211111112221112121121212122221111111111111111", "positions_angstrom": [[2.609, 7.785, 8.159], [5.537, 6.333, 11.167], [5.663, 5.964, 8.376], [4.306, 8.141, 6.21], [8.296, 1.01, 6.047], [6.67, 10.485, 10.352], [7.655, 4.842, 13.207], [8.242, 5.737, 7.371], [5.286, 4.387, 8.31], [0.692, 8.018, 14.067], [10.488, 8.053, 6.324], [6.395, 3.799, 7.3], [1.391, 4.208, 12.665], [2.153, 3.563, 5.59], [5.389, 3.887, 9.833], [1.463, 9.979, 8.585], [0.253, 4.894, 13.662], [8.825, 5.439, 5.884], [1.312, 8.438, 8.799], [3.838, 4.085, 7.648], [4.454, 1.148, 9.907], [2.023, 4.063, 10.118], [0.274, 1.742, 5.88], [6.646, 4.131, 12.029], [2.789, 10.03, 11.269], [6.728, 1.001, 6.377], [0.624, 3.317, 6.125], [3.762, 0.804, 11.34], [7.605, 7.078, 9.706], [10.492, 2.39, 9.832], [6.477, 1.127, 8.005], [5.611, 0.328, 9.134], [0.421, 6.521, 13.44], [4.968, 0.275, 12.324], [3.9, 4.528, 11.904], [6.797, 8.0, 7.395], [1.218, 3.103, 9.062], [1.538, 8.068, 5.807], [9.853, 0.628, 8.075], [2.889, 5.972, 6.135], [6.051, 10.086, 5.954], [1.273, 9.468, 11.317], [1.962, 1.727, 8.726], [4.785, 4.361, 5.231], [2.938, 2.115, 11.842], [9.49, 1.993, 15.234], [2.528, 3.684, 11.654], [0.592, 0.786, 9.181], [9.567, 6.902, 5.586], [0.491, 4.48, 15.184], [6.491, 10.228, 11.998], [6.978, 7.127, 11.258], [9.976, 4.324, 5.555], [4.895, 9.647, 8.275], [7.15, 6.618, 8.188], [6.222, 2.207, 5.394], [6.649, 8.574, 11.98], [1.186, 8.101, 10.387], [7.487, 4.775, 5.121], [0.604, 3.731, 7.679], [3.409, 4.463, 6.114], [5.507, 8.925, 6.957], [6.265, 3.812, 5.68], [5.371, 4.708, 11.252], [0.278, 0.082, 10.698], [0.049, 7.833, 7.976], [9.296, 4.459, 13.072], [2.859, 7.511, 6.575], [7.991, 6.272, 12.134], [9.984, 9.557, 5.976], [6.856, 5.742, 14.294], [9.77, 0.587, 6.468], [8.809, 3.493, 21.864], [1.816, 8.744, 21.871], [7.06, 10.158, 22.35], [3.56, 1.098, 23.879], [10.393, 7.478, 20.011], [1.688, 8.592, 19.731], [1.934, 3.352, 19.699], [5.311, 2.245, 23.452], [7.097, 4.646, 20.163], [8.835, 9.983, 18.121], [3.565, 8.789, 23.83], [0.045, 0.701, 18.463], [0.196, 2.182, 19.847], [1.813, 6.022, 22.062], [7.062, 6.349, 23.874], [0.11, 10.01, 20.21], [7.061, 4.908, 22.348], [1.812, 3.494, 21.867], [7.648, 7.369, 19.105], [5.314, 3.491, 21.866], [3.561, 10.157, 22.353], [4.899, 7.169, 19.119], [8.811, 8.742, 21.868], [10.285, 3.176, 16.57], [0.063, 6.349, 23.876], [5.31, 0.771, 22.064], [7.062, 1.099, 23.874], [3.47, 9.642, 20.158], [8.83, 3.367, 19.642], [6.325, 6.152, 16.742], [8.81, 2.246, 23.45], [3.563, 3.54, 23.824], [3.594, 4.545, 20.253], [1.814, 7.493, 23.454], [1.812, 0.772, 22.063], [0.061, 1.1, 23.877], [3.563, 6.347, 23.875], [1.37, 4.314, 18.044], [5.627, 10.065, 18.017], [5.552, 4.046, 17.985], [0.062, 10.159, 22.352], [3.562, 4.908, 22.348], [6.185, 4.376, 15.772], [4.472, 4.209, 15.158], [5.137, 3.181, 19.729], [6.356, 5.958, 18.66], [10.451, 4.681, 20.278], [9.006, 2.014, 17.985], [6.808, 1.398, 16.113], [5.312, 7.494, 23.45], [1.812, 2.245, 23.452], [0.061, 8.79, 23.828], [5.294, 8.996, 19.65], [3.495, 2.159, 19.278], [7.1, 9.86, 20.26], [8.812, 0.769, 22.062], [0.214, 5.954, 18.636], [5.31, 8.743, 21.865], [7.214, 0.772, 17.961], [10.079, 7.104, 17.184], [5.312, 6.02, 22.06], [7.338, 3.425, 14.275], [7.059, 8.791, 23.824], [9.17, 4.5, 17.979], [7.062, 3.542, 23.826], [1.073, 1.789, 17.168], [0.059, 3.541, 23.823], [0.061, 4.909, 22.349], [8.812, 7.494, 23.453], [8.812, 6.021, 22.062], [2.001, 6.941, 18.801], [8.825, 8.724, 19.777], [4.084, 6.804, 13.649], [8.062, 2.323, 10.53], [1.897, 7.915, 15.184], [7.838, 1.666, 14.559], [10.069, 8.76, 14.962], [3.253, 5.92, 16.8], [0.59, 8.429, 16.521], [10.134, 5.803, 10.419], [6.92, 2.096, 19.47], [1.214, 9.518, 17.885], [7.467, 0.488, 13.035], [3.722, 1.539, 16.323], [7.543, 8.185, 15.51], [1.007, 8.983, 12.806]]}, "structure_after_r2SCAN": {"cell_angstrom": [10.5, 10.5, 29.0], "elements": "O O O O O O Si O Si Si Si O O O O O Si Si Si O O O O O O Si Si Si O O O Si O O O O Si O O O O Si O O O O Si Si O O Si Si O O Si O O O O O Si Si Si Si O O O Si O O O Si O O Hf O O Hf Hf Hf O O O Hf O O O O Hf O O O Hf O O Hf O O O O Hf O Hf O O Hf O O O O O O Hf Hf Hf O Hf Hf O O O Hf Hf O Hf O O O Hf O Hf O O O O O O O O Hf Hf O O Hf Rb Rb O Ga O Rb Ga Rb O O O Rb Rb O", "tags": "01000110010010111010110110011101111010000110111101110000110000011010101022221112112112212212212122211122122221112211111112221112121121212122221111111111111111", "positions_angstrom": [[2.609, 7.785, 8.159], [5.46, 6.175, 11.143], [5.663, 5.964, 8.376], [4.306, 8.141, 6.21], [8.296, 1.01, 6.047], [6.651, 10.467, 10.379], [7.51, 4.628, 13.164], [8.242, 5.737, 7.371], [5.286, 4.387, 8.31], [0.536, 7.792, 13.944], [10.488, 8.053, 6.324], [6.395, 3.799, 7.3], [1.27, 3.978, 12.637], [2.153, 3.563, 5.59], [5.295, 3.806, 9.79], [1.446, 9.956, 8.619], [0.108, 4.676, 13.583], [8.825, 5.439, 5.884], [1.307, 8.412, 8.799], [3.838, 4.085, 7.648], [4.42, 1.097, 9.887], [1.988, 4.028, 10.118], [0.274, 1.742, 5.88], [6.596, 3.93, 11.931], [2.736, 9.922, 11.212], [6.728, 1.001, 6.377], [0.624, 3.317, 6.125], [3.693, 0.709, 11.28], [7.581, 7.007, 9.728], [10.47, 2.359, 9.804], [6.477, 1.127, 8.005], [5.627, 0.329, 9.135], [0.321, 6.288, 13.301], [4.861, 0.168, 12.292], [3.841, 4.386, 11.919], [6.797, 8.0, 7.395], [1.204, 3.074, 9.048], [1.538, 8.068, 5.807], [9.853, 0.628, 8.075], [2.889, 5.972, 6.135], [6.051, 10.086, 5.954], [1.222, 9.378, 11.303], [1.946, 1.699, 8.715], [4.785, 4.361, 5.231], [2.827, 1.989, 11.778], [9.246, 1.589, 15.154], [2.466, 3.57, 11.639], [0.574, 0.766, 9.186], [9.567, 6.902, 5.586], [0.241, 4.19, 15.099], [6.353, 10.066, 11.97], [6.884, 6.98, 11.251], [9.976, 4.324, 5.555], [4.895, 9.647, 8.275], [7.15, 6.618, 8.188], [6.222, 2.207, 5.394], [6.473, 8.428, 11.902], [1.117, 8.03, 10.363], [7.487, 4.775, 5.121], [0.604, 3.731, 7.679], [3.409, 4.463, 6.114], [5.507, 8.925, 6.957], [6.265, 3.812, 5.68], [5.299, 4.555, 11.228], [0.248, 0.039, 10.714], [0.049, 7.833, 7.976], [9.153, 4.259, 12.985], [2.859, 7.511, 6.575], [7.869, 6.14, 12.173], [9.984, 9.557, 5.976], [6.614, 5.449, 14.228], [9.77, 0.587, 6.468], [8.171, 3.077, 21.611], [1.178, 8.328, 21.618], [6.421, 9.741, 22.097], [2.921, 0.682, 23.625], [9.84, 7.115, 19.801], [1.082, 8.239, 19.494], [1.352, 2.876, 19.42], [4.673, 1.829, 23.199], [6.473, 4.276, 19.92], [8.223, 9.612, 17.883], [2.927, 8.373, 23.576], [-0.564, 0.352, 18.274], [-0.444, 1.799, 19.708], [1.174, 5.606, 21.809], [6.424, 5.932, 23.621], [-0.543, 9.62, 19.96], [6.423, 4.491, 22.095], [1.174, 3.078, 21.614], [7.349, 6.812, 18.693], [4.676, 3.075, 21.612], [2.922, 9.741, 22.1], [4.428, 6.886, 18.906], [8.173, 8.326, 21.615], [9.881, 2.92, 16.46], [-0.575, 5.932, 23.623], [4.672, 0.354, 21.811], [6.424, 0.683, 23.621], [2.82, 9.322, 19.921], [8.237, 3.016, 19.424], [5.642, 5.831, 16.484], [8.172, 1.829, 23.196], [2.924, 3.124, 23.57], [2.956, 4.14, 19.974], [1.175, 7.077, 23.201], [1.174, 0.356, 21.81], [-0.577, 0.684, 23.623], [2.925, 5.93, 23.621], [0.797, 4.019, 17.876], [5.033, 9.759, 17.736], [5.081, 3.68, 17.731], [-0.577, 9.743, 22.099], [2.924, 4.491, 22.095], [5.813, 3.991, 15.605], [4.174, 3.738, 14.857], [4.564, 2.847, 19.484], [5.818, 5.628, 18.393], [9.778, 4.324, 20.023], [8.441, 1.671, 17.788], [6.333, 1.244, 15.973], [4.674, 7.078, 23.197], [1.173, 1.829, 23.199], [-0.578, 8.374, 23.574], [4.635, 8.731, 19.392], [2.98, 1.76, 19.025], [6.483, 9.409, 19.98], [8.173, 0.353, 21.808], [-0.394, 5.636, 18.416], [4.672, 8.326, 21.612], [6.643, 0.442, 17.776], [9.59, 6.731, 16.869], [4.674, 5.603, 21.806], [7.213, 3.173, 14.208], [6.421, 8.374, 23.571], [8.62, 4.143, 17.691], [6.423, 3.125, 23.573], [0.646, 1.565, 17.257], [-0.58, 3.125, 23.57], [-0.577, 4.493, 22.096], [8.174, 7.078, 23.2], [8.174, 5.605, 21.809], [1.411, 6.661, 18.448], [8.219, 8.318, 19.524], [4.095, 6.717, 13.756], [8.619, 1.905, 11.457], [1.657, 7.644, 15.135], [7.55, 1.384, 14.562], [9.816, 8.457, 14.753], [2.721, 5.343, 16.539], [0.228, 8.024, 16.373], [10.031, 5.704, 10.376], [6.326, 1.705, 19.299], [0.651, 9.229, 17.688], [7.302, 0.17, 13.117], [3.204, 1.085, 16.071], [7.321, 7.797, 15.505], [0.968, 8.833, 12.776]]}, "run_times": ["melt and quench of 2 cells with the learned potential PET-MAD, 64 runs (158 atoms): 2,617 to 5,335 s each on 4 vCPUs (AMD EPYC, Intel Xeon).", "r²SCAN relaxation, 125 runs (158 atoms): 124 to 1,173 s each on 16 vCPUs (AMD EPYC, Intel Xeon).", "HSE06 single point, 4 runs (158 atoms): 615 to 832 s each on 16 vCPUs (Intel Xeon)."]}